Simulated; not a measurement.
{"formula": "Ba2Zn3Ga", "space_group": "Fmmm", "property": "relaxed structure and formation energy", "method": {"name": "r²SCAN", "program": "dft", "known_error": "On alloys and other crystals with few anions or none in our tests, it missed measured formation enthalpies by 0.05 eV per atom and volumes by 1.5% on average. Its competing phases and elements may have used any of our builds. Put on one zero, their energies agreed within 0.13 meV per atom in nine of ten, but about one magnetic run in fifty ended in another state."}, "notes": ["The hull is built from a list of measured and predicted phases of these elements, in the same method. Most of those were relaxed by a learned potential and then loosely by DFT, which in a few left the potential's cell as it was.", "The states at the Fermi level are averaged over about 0.1 eV.", "A label such as Ba1 counts that element's sites, in the structure's order.", "The formation energy is relative to bcc Ba, hcp Zn and α-Ga."], "values": {"formation_energy_eV_per_atom": -0.28, "energy_above_hull_meV_per_atom": 47, "cohesive_energy_eV_per_atom": 2.17, "band_gap_eV": 0.0, "states_at_fermi_level_per_eV_per_atom": 0.92, "unenhanced_sommerfeld_coefficient_mJ_per_K2_per_mol_of_atoms": 2.17, "density_g_per_cm3": 5.22, "volume_Å3_per_atom": 28.66, "magnetic_order": "none", "dimensions_of_bonding": 3, "is_polar": false, "nearest_neighbours_Å": {"Zn–Ga": 2.53, "Ba–Zn": 3.51}, "neighbours": {"Ba1": "8 Zn (4 at 3.53 and 4 at 3.55 Å) and 4 Ga at 3.57 Å", "Ba2": "10 Zn (6 at 3.51 and 4 at 3.61 Å) and 2 Ga at 3.64 Å", "Zn1": "1 Ga at 2.60 Å, 2 Zn at 2.73 Å and 6 Ba (2 at 3.51 and 4 at 3.53 Å)", "Zn2": "1 Ga at 2.53 Å, 2 Zn at 2.65 and 2.73 Å and 6 Ba (2 at 3.51, 2 at 3.55 and 2 at 3.61 Å)", "Ga": "3 Zn (2 at 2.53 and 1 at 2.60 Å) and 6 Ba (4 at 3.57 and 2 at 3.64 Å)"}, "lowest_mixture_of_other_formulas": [{"formula": "BaZn5", "space_group": "Cmcm", "share_of_atoms": 0.49, "formation_energy_eV_per_atom": -0.26, "structure_is_from": "the Materials Project"}, {"formula": "Ba8Ga7", "space_group": "P2_13", "share_of_atoms": 0.357, "formation_energy_eV_per_atom": -0.468, "structure_is_from": "the Materials Project"}, {"formula": "Ba2Zn3", "space_group": "Immm", "share_of_atoms": 0.153, "formation_energy_eV_per_atom": -0.215, "structure_is_from": "Alexandria"}], "energy_above_that_mixture_meV_per_atom": 47}, "structure": {"cell": {"a": 9.094, "b": 9.585, "c": 15.781}, "sites": [["Ba", "8f", 0.25, 0.25, 0.25], ["Ba", "8h", 0, 0.2335, 0], ["Zn", "8i", 0, 0, 0.1713], ["Zn", "16n", 0.2406, 0, 0.4161], ["Ga", "8i", 0, 0, 0.3358]], "relaxed_in": "r²SCAN", "before_relaxation": {"source": "a calculated one from the Alexandria database", "space_group": "Fmmm", "cell": {"a": 9.278, "b": 9.338, "c": 16.22}, "sites": [["Ba", "8f", 0.25, 0.25, 0.25], ["Ba", "8h", 0, 0.233, 0], ["Zn", "8i", 0, 0, 0.171], ["Zn", "16n", 0.2401, 0, 0.4165], ["Ga", "8i", 0, 0, 0.3363]]}}, "notes_on_the_results": {"notes": ["DFT reaches this structure both by itself and after a learned potential has taken the relaxation's first steps. No distortion of lower symmetry was looked for, except any that an order of spins or orbitals brings, so the crystal may be unstable against one.", "Another structure of this formula, one built by analogy with a form of Ca₂Zn₃Ga, in space group Cm, lies 17 meV per atom below the crystal. That structure has a formation energy of −0.297 eV per atom and 26.9 Å³ per atom, and is listed with 6 atoms in its primitive cell. On its own mesh of k-points, that structure's gap is zero in r²SCAN.", "No lower state came from starting with parallel spins."]}, "run_times": {"relaxation_and_ground_state": ["The learned potential PET-MAD, first guess at the structure, which DFT may not use (12 atoms): 10 s on 4 vCPUs (AMD EPYC).", "r²SCAN single point, 5 runs (12 atoms): from 13 s (96 k-points, light settings) to 36 s (32 k-points, spin-polarised) on 4 vCPUs (AMD EPYC), summing to 2.0 min.", "r²SCAN single point (12 atoms, 256 k-points): 10 s on 16 vCPUs (AMD EPYC).", "r²SCAN relaxation (12 atoms, 128 k-points, 6 steps): 12 s on 16 vCPUs (AMD EPYC).", "r²SCAN relaxation (12 atoms, 45 k-points, 5 steps): 18 s on 4 vCPUs (AMD EPYC).", "r²SCAN single point with band energies (12 atoms, 147 k-points, bands at 110 k-points): 19 s on 16 vCPUs (AMD EPYC).", "Together these used 21 vCPU-minutes."]}}